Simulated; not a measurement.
{"formula": "Ca2Pt3Al", "space_group": "R-3m", "property": "relaxed structure and formation energy", "method": {"name": "r²SCAN", "program": "our DFT code", "known_error": "On alloys and other crystals with few anions or none in our tests, it missed measured formation enthalpies by 0.05 eV per atom and volumes by 1.5% on average. Its competing phases and elements may have used one too. Put on one zero, their energies agreed within 0.13 meV per atom in nine of ten, but about one magnetic run in fifty ended in another state."}, "notes": ["A learned potential took the relaxation's first steps, and DFT finished it. No distortion of lower symmetry was looked for, except any that an order of spins or orbitals brings, so the crystal may be unstable against one.", "The values with spin–orbit coupling rest on a further run, with no atom moved. All the others leave it out. In our tests on six compounds, our DFT code and VASP differed by 0.01 eV per atom on average in the coupling's effect on the formation energy.", "The hull is built from a list of measured and predicted phases of these elements, in the same method. Most of those were relaxed by a learned potential and then loosely by DFT, which in a few left the potential's cell as it was.", "In our tests the cohesive energies of 22 transition metals missed by 0.4 eV per atom on average, and a compound carries its elements' errors in proportion.", "The states at the Fermi level are averaged over about 0.1 eV.", "The formation energy is relative to fcc Ca, fcc Pt and fcc Al.", "Our list of phases has no other structure of this formula, so none was compared."], "values": {"formation_energy_eV_per_atom": -1.112, "energy_above_hull_meV_per_atom": 0, "cohesive_energy_eV_per_atom": 5.25, "band_gap_eV": 0.0, "states_at_fermi_level_per_eV_per_atom": 0.38, "unenhanced_sommerfeld_coefficient_mJ_per_K2_per_mol_of_atoms": 0.89, "density_g_per_cm3": 10.37, "volume_Å3_per_atom": 18.47, "magnetic_order": "none", "formation_energy_with_spin_orbit_eV_per_atom": -1.084, "band_gap_with_spin_orbit_eV": 0.0, "states_at_fermi_level_with_spin_orbit_per_eV_per_atom": 0.43, "dimensions_of_bonding": 3, "is_polar": false, "nearest_neighbours_Å": {"Pt–Al": 2.6, "Ca–Pt": 3.01}, "neighbours": {"Ca": "9 Pt (3 at 3.01 and 6 at 3.19 Å), 4 Ca (1 at 3.05 and 3 at 3.39 Å) and 3 Al at 3.28 Å", "Pt": "2 Al at 2.60 Å, 4 Pt at 2.81 Å and 6 Ca (2 at 3.01 and 4 at 3.19 Å) [icosahedron]", "Al": "6 Pt at 2.60 Å and 6 Ca at 3.28 Å [icosahedron]"}, "lowest_mixture_of_other_formulas": [{"formula": "Ca2Pt2Al", "space_group": "C2/c", "share_of_atoms": 0.417, "formation_energy_eV_per_atom": -1.086, "structure_is_from": "the Materials Project"}, {"formula": "CaPt2Al", "space_group": "R-3m", "share_of_atoms": 0.333, "formation_energy_eV_per_atom": -1.134, "structure_is_from": "our own calculations"}, {"formula": "CaPt2", "space_group": "Fd-3m", "share_of_atoms": 0.25, "formation_energy_eV_per_atom": -1.024, "structure_is_from": "the Materials Project"}], "energy_above_that_mixture_meV_per_atom": -25}, "structure": {"cell": {"a": 5.611, "c": 12.193}, "sites": [["Ca", "6c", 0, 0, 0.3748], ["Pt", "9d", 0.5, 0, 0.5], ["Al", "3a", 0, 0, 0]], "relaxed_in": "r²SCAN", "before_relaxation": {"source": "a calculated one from the Alexandria database", "space_group": "R-3m", "cell": {"a": 5.646, "c": 12.303}, "sites": [["Ca", "6c", 0, 0, 0.3749], ["Pt", "9d", 0.5, 0, 0.5], ["Al", "3a", 0, 0, 0]]}}, "notes_on_the_results": {"notes": ["The relaxed crystal is itself among the listed phases, one from Alexandria.", "No lower state came from starting with parallel spins."]}, "run_times": {"relaxation_and_ground_state": ["The learned potential PET-MAD, first guess at the structure, which DFT may not use (6 atoms): 15 s on 4 vCPUs (AMD EPYC).", "Our DFT code, r²SCAN single point, 5 runs (6 atoms): from 9 s (7×7×7 k-mesh, light settings) to 14 s (784 k-points) on 4 vCPUs (AMD EPYC), summing to 57 s.", "Our DFT code, r²SCAN relaxation (6 atoms, 7×7×7 k-mesh, 5 steps): 17 s on 4 vCPUs (AMD EPYC).", "Our DFT code, r²SCAN relaxation (6 atoms, 784 k-points, 4 steps): 9 s on 16 vCPUs (AMD EPYC).", "Our DFT code, r²SCAN single point with band energies (6 atoms, 500 k-points, bands at 247 k-points): 25 s on 4 vCPUs (AMD EPYC).", "Our DFT code, r²SCAN single point with density of states (6 atoms, 175 k-points, 1,400-point k-mesh for the density of states): 14 s on 4 vCPUs (AMD EPYC).", "Our DFT code, r²SCAN+SOC single point with density of states (6 atoms, 175 k-points, 1,400-point k-mesh for the density of states): 24 s on 16 vCPUs (AMD EPYC).", "Together these used 17 vCPU-minutes."]}}